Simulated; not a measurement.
{"material": "amorphous SiO₂/largely crystalline HfO₂ with an oxide layer of Ho, at 10.9×10¹⁴ cations/cm²", "family": "thinner and thicker dipole layers between amorphous silica and largely crystalline hafnia", "design": {"dopant": "Ho", "codopant": null, "share": 50, "cations": 12}, "added_cations_1e14_per_cm2": {"Ho": 10.88}, "method": "Learned potentials made this structure. NEP89 quenched the two films, and PET-MAD relaxed them, and then, with every mass set to 25 u, melted the middle of the stack at 5000 K, held it at 3200 K for 4.5 ps, cooled it to 1400 K in 9 ps and then to 100 K, and relaxed it. r²SCAN in our DFT code at 500 eV (PAW, Γ point, dipole correction) then relaxed it for up to 12 steps, towards 0.12 eV/Å. Atoms tagged 0 stayed where the potentials put them, and those tagged 2 moved as one body. The undoped stacks' and crystalline oxides' values were calculated beforehand in our DFT code, with the same PAW files. A threshold shift is the vacuum step of a blank, which is the same stack with a layer of HfO₂, less this stack's. The learned potential is poor for open 4f shells, so it melted Y in place of Ho, and only the DFT relaxation tells the two apart. There Ho is trivalent, with its 4f electrons held in the core, so their levels are left out of the gap. The blank's layer has as many cations as this one. What HSE06 adds to the blank is taken from a blank with eight. No cell was tested for whether bonds still join the silica to the hafnia.", "check_against_measurements": "At this dose the method failed its check. With La, Al and Y, mean shifts from the blank were 0.37 V off, where predicting no shift gives 0.29, though the three came out in the measured order. From the stack with no layer, which wasn't the check's zero, they were 0.20 V off. The measured values were interpolated or scaled from other doses, and the other elements and quantities are unchecked at this one. No measured shift was compared for Ho.", "limits": "There is no silicon channel, gate metal or fixed charge, and the layer was put at the interface by hand. The potentials have no explicit long-range electrostatics. PET-MAD's energies favour large dipoles more than r²SCAN's do, so it probably exaggerates differences between layers. The slab's free faces can set its gap. The melt's height is fixed by an assumed volume for each oxide, which the added thickness mostly repeats.", "note": "This is one small glass. Its step scatters from glass to glass by 0.6 to 1.2 V, depending on the layer, so only the mean of many is a prediction. A state's shares are as our DFT code divides it among the atoms, and another division would give other shares.", "caution": "Some of these results are doubtful; see the notes after them.", "zero_of_the_shifts": "The blank only adds HfO₂ to HfO₂, which should shift nothing, yet its vacuum step lies 0.41 ± 0.05 V from that of the stack with no layer, for an unknown cause. So the zero of these shifts is unsure by about that much, and those from the blank were mostly more negative than the measured ones.", "threshold_shift_of_all_cells_V": {"mean": -0.715, "standard_error": 0.075, "cells": 128, "mean_from_the_stack_with_no_layer": -0.305}, "r2SCAN": {"vacuum_step_hafnia_less_silica_eV": -0.66, "slab_gap_eV": 3.965, "highest_filled_state_shares": {"O": 0.96, "Si": 0.0, "Hf": 0.04, "Ho": 0.0}, "lowest_empty_state_shares": {"O": 0.62, "Si": 0.12, "Hf": 0.04, "Ho": 0.22}, "threshold_shift_V": -1.271, "largest_force_left_eV_per_angstrom": 0.096, "dopants": {"Ho": {"effective_coordination_number": 5.18, "oxygen_bond_angstrom": 2.24, "share_of_its_oxygens_on_Si": 0.4, "share_of_its_oxygens_on_Hf": 0.57}}, "Si_O_Si_bridges": 40, "oxygens_on_one_Si": 16, "O_O_bonds": 0}, "structure_from_the_learned_potentials": {"cell_angstrom": [10.5, 10.5, 30.0], "elements": "O O O Si O Si O Si O O O Si Si O Si O Si O O Si O O O Si Si O O O Si Si O Si O Si O Si O Si O Si O O Si O Si O O O O Si O O O O O O O O O O Si O Si O Si O O O O O Si O O O O O Hf O Hf Hf Hf Hf O O O O Hf O O Hf O O Hf O O Hf O O Hf O O O Hf O O O O Hf O Hf Hf O O O Hf O Hf O Hf O Hf O O Hf O O O O O O O O O O Hf Hf O Hf O Hf O O Hf O O O O Ho O Ho Ho O Ho O Ho O O O O O Ho O Ho O Ho Ho Ho Ho Ho O O O O O", "tags": "000101100101110000010110110111000110101010011011010010101100001101010001111121112211212122222212221121112121221222111212111222212112112122122112111111111111111111111111111111", "positions_angstrom": [[5.747, 2.725, 7.464], [1.735, 3.892, 5.496], [0.318, 4.396, 7.642], [6.095, 3.267, 8.995], [6.294, 5.914, 7.324], [1.863, 2.573, 11.289], [0.449, 6.114, 15.974], [0.259, 4.372, 6.015], [9.318, 0.576, 5.234], [7.267, 4.74, 11.61], [5.131, 6.697, 5.228], [6.139, 9.496, 14.33], [0.477, 4.778, 9.28], [0.402, 8.953, 10.557], [8.843, 1.992, 5.894], [10.344, 5.91, 5.612], [7.461, 5.685, 8.426], [9.013, 8.357, 5.874], [1.593, 8.544, 7.598], [4.962, 1.671, 14.293], [6.5, 4.325, 5.273], [2.914, 8.315, 9.862], [1.255, 1.01, 11.299], [5.953, 2.95, 5.875], [1.45, 7.661, 10.478], [3.597, 2.292, 14.885], [3.918, 0.04, 8.461], [9.52, 4.854, 9.978], [8.952, 4.715, 11.524], [3.252, 8.867, 8.372], [9.634, 3.344, 5.404], [9.035, 6.769, 6.076], [1.346, 0.962, 8.266], [0.365, 3.439, 17.82], [3.466, 2.324, 10.991], [6.416, 5.857, 5.695], [7.589, 10.184, 14.187], [2.049, 9.017, 6.115], [5.971, 2.026, 10.095], [10.226, 0.905, 8.297], [6.974, 6.485, 9.771], [4.352, 7.884, 7.567], [3.193, 3.701, 6.224], [1.101, 6.318, 9.598], [6.075, 5.512, 10.79], [0.735, 9.336, 5.258], [9.514, 6.022, 12.287], [5.263, 4.465, 9.789], [9.304, 1.963, 7.463], [4.836, 1.492, 11.224], [8.743, 6.346, 7.648], [9.842, 10.011, 7.57], [1.98, 7.396, 11.971], [4.4, 3.028, 5.311], [4.867, 0.029, 14.273], [3.531, 5.275, 6.705], [1.318, 3.59, 10.076], [1.65, 3.144, 12.773], [7.236, 1.981, 5.559], [2.794, 10.474, 6.223], [9.833, 9.723, 5.97], [7.792, 6.409, 5.12], [10.494, 0.018, 11.015], [4.69, 10.418, 11.36], [3.943, 6.858, 6.331], [9.706, 0.787, 9.805], [7.516, 4.09, 8.743], [4.802, 6.409, 16.574], [2.828, 7.73, 5.518], [3.059, 2.506, 7.346], [2.815, 0.906, 7.576], [6.106, 8.42, 13.112], [4.338, 4.008, 18.36], [5.295, 6.117, 19.789], [9.749, 0.212, 20.904], [5.941, 9.123, 21.25], [0.516, 5.638, 24.449], [1.743, 8.508, 16.047], [0.252, 5.536, 20.609], [0.56, 1.776, 20.757], [2.268, 8.302, 23.344], [7.515, 5.639, 24.449], [0.083, 2.068, 18.711], [4.091, 1.758, 19.597], [7.517, 6.891, 22.866], [0.36, 9.391, 18.34], [9.266, 8.302, 23.347], [5.738, 3.555, 21.166], [7.514, 4.167, 23.061], [5.763, 3.051, 23.351], [0.515, 9.417, 23.062], [9.264, 4.491, 24.876], [7.517, 0.386, 24.455], [7.514, 1.64, 22.874], [5.735, 0.326, 17.879], [0.516, 0.385, 24.456], [5.77, 9.739, 24.877], [2.266, 4.488, 24.879], [0.694, 7.526, 17.406], [2.15, 2.952, 21.194], [7.518, 9.42, 23.058], [6.904, 1.22, 20.257], [7.818, 10.166, 21.097], [7.428, 6.592, 18.04], [5.761, 1.683, 24.828], [3.118, 0.24, 17.303], [2.264, 6.931, 24.817], [0.452, 9.08, 20.392], [5.766, 6.934, 24.819], [4.014, 5.638, 24.447], [5.883, 5.284, 17.769], [4.012, 4.165, 23.059], [9.264, 9.737, 24.88], [9.267, 1.681, 24.828], [1.279, 0.564, 17.76], [8.43, 0.678, 16.875], [5.123, 0.04, 19.72], [2.263, 1.678, 24.83], [7.927, 2.525, 16.338], [5.763, 4.493, 24.873], [3.884, 3.728, 20.31], [0.154, 7.156, 19.543], [6.897, 4.596, 16.087], [2.264, 3.048, 23.354], [0.515, 6.89, 22.864], [4.016, 6.891, 22.864], [2.268, 9.736, 24.875], [5.925, 8.682, 15.731], [9.268, 6.932, 24.821], [2.54, 7.196, 18.256], [1.631, 0.297, 19.947], [0.515, 1.638, 22.872], [9.144, 8.341, 21.301], [2.18, 8.288, 21.156], [9.264, 3.05, 23.353], [3.501, 7.154, 20.011], [4.013, 1.639, 22.872], [5.768, 8.302, 23.345], [8.713, 5.252, 20.535], [4.018, 0.386, 24.455], [4.02, 9.418, 23.061], [9.364, 2.882, 21.198], [7.538, 3.239, 20.331], [0.516, 4.165, 23.062], [3.665, 7.584, 14.12], [10.254, 8.448, 13.865], [5.526, 2.03, 12.75], [5.578, 6.492, 14.509], [7.208, 3.427, 18.415], [4.124, 8.326, 12.031], [8.079, 1.685, 12.752], [1.734, 2.961, 17.058], [7.423, 9.306, 17.375], [4.35, 8.807, 19.05], [3.813, 8.529, 16.839], [6.066, 2.051, 15.444], [8.935, 2.127, 14.651], [9.271, 3.242, 12.055], [0.781, 0.787, 15.791], [2.527, 5.418, 20.535], [1.448, 7.213, 14.197], [9.399, 10.466, 12.207], [4.368, 2.019, 17.292], [9.642, 3.705, 16.775], [9.639, 10.083, 15.16], [7.404, 7.038, 20.284], [8.687, 6.006, 16.167], [1.355, 2.615, 14.82], [8.54, 7.864, 12.795], [7.641, 9.131, 19.418], [5.141, 6.321, 11.801], [9.266, 8.239, 16.599], [7.726, 6.757, 14.434], [0.493, 4.594, 18.912]]}, "structure_after_r2SCAN": {"cell_angstrom": [10.5, 10.5, 30.0], "elements": "O O O Si O Si O Si O O O Si Si O Si O Si O O Si O O O Si Si O O O Si Si O Si O Si O Si O Si O Si O O Si O Si O O O O Si O O O O O O O O O O Si O Si O Si O O O O O Si O O O O O Hf O Hf Hf Hf Hf O O O O Hf O O Hf O O Hf O O Hf O O Hf O O O Hf O O O O Hf O Hf Hf O O O Hf O Hf O Hf O Hf O O Hf O O O O O O O O O O Hf Hf O Hf O Hf O O Hf O O O O Ho O Ho Ho O Ho O Ho O O O O O Ho O Ho O Ho Ho Ho Ho Ho O O O O O", "tags": "000101100101110000010110110111000110101010011011010010101100001101010001111121112211212122222212221121112121221222111212111222212112112122122112111111111111111111111111111111", "positions_angstrom": [[5.747, 2.725, 7.464], [1.735, 3.892, 5.496], [0.318, 4.396, 7.642], [6.13, 3.235, 8.978], [6.294, 5.914, 7.324], [2.01, 2.53, 11.172], [0.799, 5.982, 15.698], [0.259, 4.372, 6.015], [9.318, 0.576, 5.234], [7.386, 4.729, 11.603], [5.131, 6.697, 5.228], [6.397, 9.398, 14.076], [0.549, 4.755, 9.251], [0.514, 8.887, 10.524], [8.843, 1.992, 5.894], [10.344, 5.91, 5.612], [7.461, 5.685, 8.426], [9.013, 8.357, 5.874], [1.593, 8.544, 7.598], [5.234, 1.587, 14.065], [6.5, 4.325, 5.273], [3.001, 8.298, 9.824], [1.43, 0.956, 11.144], [5.953, 2.95, 5.875], [1.574, 7.602, 10.434], [3.88, 2.191, 14.667], [3.918, 0.04, 8.461], [9.577, 4.839, 9.9], [9.066, 4.642, 11.453], [3.278, 8.885, 8.353], [9.634, 3.344, 5.404], [9.035, 6.769, 6.076], [1.346, 0.962, 8.266], [0.858, 3.192, 17.526], [3.601, 2.272, 10.832], [6.416, 5.857, 5.695], [7.846, 10.077, 14.019], [2.049, 9.017, 6.115], [6.082, 1.923, 9.949], [10.226, 0.905, 8.297], [6.975, 6.461, 9.778], [4.352, 7.884, 7.567], [3.193, 3.701, 6.224], [1.194, 6.282, 9.544], [6.15, 5.434, 10.804], [0.735, 9.336, 5.258], [9.715, 5.901, 12.214], [5.311, 4.388, 9.835], [9.304, 1.963, 7.463], [4.953, 1.404, 11.067], [8.743, 6.346, 7.648], [9.842, 10.011, 7.57], [2.186, 7.295, 11.876], [4.4, 3.028, 5.311], [5.141, -0.058, 14.051], [3.531, 5.275, 6.705], [1.411, 3.556, 9.991], [1.799, 3.099, 12.646], [7.236, 1.981, 5.559], [2.794, 10.474, 6.223], [9.833, 9.723, 5.97], [7.792, 6.409, 5.12], [10.657, -0.028, 10.962], [4.767, 10.337, 11.198], [3.943, 6.858, 6.331], [9.749, 0.721, 9.815], [7.516, 4.09, 8.743], [5.194, 6.201, 16.218], [2.828, 7.73, 5.518], [3.059, 2.506, 7.346], [2.815, 0.906, 7.576], [6.363, 8.387, 12.799], [4.877, 3.82, 17.993], [5.795, 5.976, 19.38], [10.216, 0.082, 20.58], [6.447, 8.884, 20.838], [1.02, 5.523, 24.031], [2.005, 8.452, 15.824], [0.676, 5.29, 20.3], [1.058, 1.602, 20.362], [2.771, 8.188, 22.926], [8.018, 5.524, 24.031], [0.481, 1.819, 18.348], [4.529, 1.59, 19.232], [8.02, 6.776, 22.447], [0.675, 9.206, 18.09], [9.769, 8.187, 22.929], [6.245, 3.418, 20.757], [8.017, 4.052, 22.643], [6.266, 2.936, 22.933], [1.018, 9.303, 22.643], [9.767, 4.376, 24.458], [8.02, 0.272, 24.037], [8.017, 1.526, 22.455], [6.18, 0.305, 17.457], [1.019, 0.271, 24.037], [6.273, 9.625, 24.458], [2.769, 4.374, 24.46], [1.03, 7.374, 17.175], [2.616, 2.829, 20.787], [8.022, 9.305, 22.64], [7.37, 1.077, 19.866], [8.294, 10.008, 20.67], [7.881, 6.47, 17.647], [6.264, 1.568, 24.409], [3.532, 0.002, 16.995], [2.767, 6.816, 24.398], [0.929, 8.911, 20.096], [6.269, 6.819, 24.4], [4.518, 5.524, 24.029], [6.336, 5.157, 17.398], [4.515, 4.051, 22.64], [9.767, 9.623, 24.461], [9.77, 1.566, 24.409], [1.677, 0.288, 17.395], [8.84, 0.524, 16.549], [5.604, -0.101, 19.261], [2.766, 1.564, 24.411], [8.34, 2.389, 16.093], [6.266, 4.378, 24.455], [4.375, 3.578, 19.937], [0.66, 6.952, 19.278], [7.421, 4.431, 15.774], [2.767, 2.934, 22.936], [1.018, 6.776, 22.445], [4.519, 6.776, 22.445], [2.771, 9.622, 24.456], [6.205, 8.528, 15.432], [9.771, 6.817, 24.403], [2.95, 7.09, 17.896], [2.099, 0.108, 19.57], [1.018, 1.524, 22.454], [9.59, 8.208, 20.883], [2.718, 8.165, 20.765], [9.767, 2.936, 22.934], [3.991, 7.02, 19.613], [4.516, 1.525, 22.453], [6.272, 8.188, 22.926], [9.161, 5.158, 20.161], [4.521, 0.271, 24.036], [4.523, 9.304, 22.642], [9.916, 2.821, 20.789], [8.051, 3.067, 19.966], [1.019, 4.051, 22.643], [3.937, 7.627, 13.989], [10.535, 8.315, 13.602], [5.723, 1.943, 12.509], [5.861, 6.438, 14.175], [7.846, 3.252, 18.047], [4.298, 8.289, 11.92], [8.248, 1.587, 12.669], [2.275, 2.707, 16.856], [7.794, 9.164, 16.958], [4.92, 8.62, 18.585], [4.138, 8.356, 16.456], [6.46, 1.982, 15.08], [9.388, 1.946, 14.383], [9.361, 3.14, 11.875], [1.167, 0.639, 15.463], [3.078, 5.264, 20.111], [1.728, 7.155, 14.051], [9.654, 10.426, 12.223], [4.65, 1.878, 16.945], [10.285, 3.41, 16.316], [9.977, 10.047, 14.791], [7.837, 6.929, 19.875], [9.052, 5.965, 15.78], [1.478, 2.575, 14.689], [8.812, 7.804, 12.565], [8.065, 9.016, 18.983], [5.212, 6.206, 11.837], [9.634, 8.126, 16.256], [7.966, 6.761, 14.171], [0.922, 4.373, 18.584]]}, "notes_on_the_results": {"known_limit": "Where our DFT code holds a lanthanide's 4f shell in the core, it uses pslibrary's PAW files with an added f projector. That projector was set by agreement with VASP, so a repeat in VASP isn't wholly independent. "}, "run_times": ["melt and quench of 2 cells with the learned potential PET-MAD, 64 runs (174 atoms): 2,765 to 5,926 s each on 4 vCPUs (AMD EPYC, Intel Xeon).", "r²SCAN relaxation in our DFT code, 128 runs (174 atoms): 174 to 1,104 s each on 16 vCPUs (AMD EPYC, Intel Xeon).", "HSE06 single point in our DFT code, 4 runs (174 atoms): 585 to 1,023 s each on 16 vCPUs (AMD EPYC, Intel Xeon)."]}